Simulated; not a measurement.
{"formula": "Sr2ZnHfS5", "space_group": "Cmc2_1", "property": "orbital make-up of the electronic states", "method": {"name": "r²SCAN, with Löwdin's projections of the states", "program": "our DFT code", "known_error": "In our tests on 61 crystals, our DFT code and VASP agreed within 0.05 eV on a centre and 1 point on a share nine times in ten, but another choice of orbitals often changes a share by 10 to 60% of itself, and typically moves a centre by 0.1 eV, or by 0.3 for an early metal's d and 0.7 for a metal's p."}, "notes": ["Our DFT code projects the states on free atoms' orbitals, made orthogonal by Löwdin's method, and our own script averages over energy, so counts and shares are approximate.", "A shell's centre is the mean energy of the middle 80% of its filled states, over all its element's atoms, and its marks are the means around their 10% and 90% points. Its count includes its share of the bonds, so a formally empty shell has one too.", "In our tests against measurement (in arXiv:1505.05245 and arXiv:2007.11150), r²SCAN put the d states of Zn and Cd 1.6 to 3.2 eV too high.", "Energies are from the valence-band top, and states are counted down to −17 eV. A shell may have gaps between its marks, so its centre is a mean and needn't be a level. Weight in a distant band can pull a mark far out, and the centre too.", "The shares of the highest filled and the lowest empty state are means over any states that are degenerate with them. Those within 0.3 eV can differ, since a flatter band nearby can outweigh that state.", "The rest of the states lies in shells that aren't named, such as most elements' outer s, or in no orbital, as between the atoms. Most metals' empty p shells aren't projected on, so their neighbours' counts and shares take in part of that weight.", "The empty d shell of Sr is projected on for the shares, and not for the counts.", "The d shell of Sr is wide enough to take in part of the neighbours' states, so its weight in the filled states can be too high.", "These states are calculated without spin–orbit coupling, which would split Hf 5d.", "The remaining notes are on the crystal's structure and ground state.", "The gap in r²SCAN is typically 20 to 30% too narrow, by our tests."], "values": {"filled_shells": {"Zn 3d": {"electrons_per_atom": 10.0, "centre_eV": -6.09, "lower_mark_eV": -6.3, "upper_mark_eV": -5.4}, "Hf 5d": {"electrons_per_atom": 2.6, "centre_eV": null, "lower_mark_eV": null, "upper_mark_eV": -1.6}, "S 3p": {"electrons_per_atom": 5.1, "centre_eV": -2.1, "lower_mark_eV": -4.1, "upper_mark_eV": -0.7}}, "shares_within_0.3_eV_of_the_valence_band_top_percent": {"S 3p": 90, "Sr 4d": 3, "Zn 3d": 3, "Hf 5d": 1, "the rest": 2}, "shares_within_0.3_eV_of_the_conduction_band_bottom_percent": {"Hf 5d": 68, "Sr 4d": 10, "S 3p": 10, "the rest": 11}, "shares_of_the_highest_filled_state_percent": {"S 3p": 92, "Zn 3d": 3, "Sr 4d": 3, "Hf 5d": 1, "the rest": 2}, "shares_of_the_lowest_empty_state_percent": {"Hf 5d": 66, "Sr 4d": 15, "S 3p": 8, "the rest": 11}}, "structure": {"cell": {"a": 3.875, "b": 17.241, "c": 12.283}, "sites": [["Sr", "4a", 0, 0.1078, 0], ["Sr", "4a", 0, 0.1255, 0.3705], ["Zn", "4a", 0, 0.4447, 0.237], ["Hf", "4a", 0, 0.2109, 0.6643], ["S", "4a", 0, 0.0612, 0.6338], ["S", "4a", 0, 0.2845, 0.0247], ["S", "4a", 0, 0.3037, 0.3048], ["S", "4a", 0, 0.3539, 0.6794], ["S", "4a", 0, 0.4999, 0.4023]], "relaxed_in": "r²SCAN", "starting_structure": "a calculated one from the Alexandria database"}, "ground_state": {"method": "r²SCAN", "program": "our DFT code", "energy_above_hull_meV_per_atom": 24, "magnetic_order": "none"}, "notes_on_the_results": {"notes": ["Part of Hf 5d lies far down, among the s bands, which pull its lower mark down to −11.7 eV, and can pull its centre too, which comes out at −3.84 eV, so neither is given as a value."]}, "run_times": {"this_property": ["Our DFT code, r²SCAN single point with density of states, 2 runs (18 atoms, 147 k-points, 1,125-point k-mesh for the density of states): 2.0 to 2.5 min each on 16 vCPUs (AMD EPYC).", "Of these, the runs added for the analysis of the shells (methods run: r²SCAN) used 32 vCPU-minutes.", "Of these, the runs added for the analysis of the band edges (methods run: r²SCAN) used 40 vCPU-minutes.", "A calculation may also rest on runs that weren't added for it."]}}